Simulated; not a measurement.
{"formula": "Mn3FeAs4", "space_group": "P2/m", "property": "Bader charges", "method": {"name": "r²SCAN, with Bader's analysis of the density", "program": "our DFT code", "known_error": "In our tests on over 100 crystals, our DFT code's and VASP's mean charges of an element differed by 0.01 e in the median, and by about 0.3 e at most, in perchlorates, where our DFT code's match a calculation with all the electrons."}, "notes": ["A Bader charge is not an oxidation state: in a salt it's usually smaller, and in an alloy it also counts how the atoms share the space.", "Our own script averages the atoms' charges, and gives any maximum of the density on a bond between two like atoms of a non-metal or metalloid to those atoms.", "Electrons between the atoms, as in an electride, count as an atom's unless the density has a maximum there.", "The remaining notes are on the crystal's structure and ground state.", "r²SCAN puts the magnetic metals Cr, Fe and Co too low in energy beside many of their compounds, so one that has been made can seem unstable, most of all where that element is among its competing phases.", "r²SCAN can give a metal moments that are too large, or that the real one lacks, and can choose the wrong order.", "r²SCAN's large moments on Mn made several metals' volumes over 5% too large in our tests."], "values": {"mean_charges_e": {"Mn": 0.86, "Fe": 0.58, "As": -0.79}, "mean_basin_volumes_Å3": {"Mn": 11.4, "Fe": 11.6, "As": 22.0}}, "structure": {"cell": {"a": 5.545, "b": 3.749, "c": 6.441, "beta": 90.14}, "sites": [["Mn", "1a", 0, 0, 0], ["Mn", "1d", 0.5, 0, 0], ["Mn", "1f", 0, 0.5, 0.5], ["Fe", "1h", 0.5, 0.5, 0.5], ["As", "2m", 0.257, 0, 0.338], ["As", "2n", 0.2538, 0.5, 0.8309]], "relaxed_in": "r²SCAN", "starting_structure": "a calculated one from the Alexandria database"}, "ground_state": {"method": "r²SCAN", "program": "our DFT code", "energy_above_hull_meV_per_atom": 29, "magnetic_order": "ferromagnetic"}, "notes_on_the_results": {"notes": ["The remaining notes are on the crystal's structure and ground state.", "The crystal's relaxation began in space group Pm with 8 atoms in the primitive cell, and ended within 0.03 Å of the higher symmetry of space group P2/m."]}, "run_times": {"this_property": ["Our DFT code, r²SCAN single point with Bader charges (8 atoms, 640 k-points, spin-polarised): 96 s on 16 vCPUs (AMD EPYC)."]}}